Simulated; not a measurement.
{"formula": "Tm6Ni2Ga", "space_group": "Immm", "property": "surface energy and work function", "of": {"face": "(1 0 0)", "termination": "Tm, with Tm at 0.20 Å and Tm2Ni2Ga at 1.97 Å beneath it as cut"}, "method": {"name": "r²SCAN on a slab", "program": "our DFT code", "known_error": "In our r²SCAN tests, work functions were 0.2 eV too low on average and up to 0.7 (37 faces of 16 crystals), and five elements' mean surface energies within 21% of measurement; compounds' are untested."}, "notes": ["The slab has no spin, so any moment that Ni would take up at the face is left out.", "The surface stress is rough: in our test on one face of a metal, it went from 0.8 to 1.9 N/m with the mesh and the thickness.", "The cut breaks 26.4 Tm–Tm (3.45 to 3.53 Å), 8.8 Tm–Ga (3.09 to 3.25 Å) and 4.4 Tm–Ni (3.04 Å) bonds per nm², for the two new faces together.", "The slab is bare and stoichiometric. A learned potential (PET-OMat) chose its cut and starting positions, from which r²SCAN relaxed it. A reconstruction may have been missed, and no other thickness was tried.", "The remaining notes are on the crystal's structure and ground state.", "Tm is calculated as trivalent, with its 4f electrons held in the core, so their moment and levels are left out. Its PAW file is pslibrary's, regenerated with an added f projector that was set by agreement with VASP."], "structure": {"cell": {"a": 9.12, "b": 9.38, "c": 9.688}, "sites": [["Tm", "8l", 0, 0.3026, 0.2354], ["Tm", "8m", 0.1943, 0, 0.1726], ["Tm", "8n", 0.2837, 0.3202, 0], ["Ni", "4g", 0, 0.151, 0], ["Ni", "4i", 0, 0, 0.3778], ["Ga", "2b", 0, 0.5, 0.5], ["Ga", "2d", 0.5, 0, 0.5]], "relaxed_in": "r²SCAN", "starting_structure": "a calculated one from the Materials Project", "slab": {"atoms": 54, "thickness_A": 13.7, "surface_cell": {"a": 9.38, "b": 9.69, "gamma": 90.0}}}, "values": {"surface_energy_J_per_m2": 1.29, "work_function_eV": 2.93, "tensile_surface_stress_averaged_over_directions_N_per_m": 0.0, "outer_atoms_move_out_from_slab_middle_A": {"Tm": -0.42}}, "ground_state": {"method": "r²SCAN", "program": "our DFT code", "energy_above_hull_meV_per_atom": 0, "magnetic_order_without_4f_moments": "none"}, "run_times": {"this_property": ["The learned potential PET-OMat, first guess at the structure, which DFT may not use (18 atoms): 11 s on 4 vCPUs (AMD EPYC).", "The learned potential PET-OMat, screening and relaxations of candidate slabs, 3 runs (at most 112 atoms): from 82 s (1 face) to 5.3 min (13 faces) on 16 vCPUs (AMD EPYC), summing to 8.1 min.", "Our DFT code, r²SCAN relaxation in a fixed cell, 5 runs (cell with vacuum): from 70 s (54 atoms, 16 k-points, 6 steps) to 10 min (72 atoms, 15 k-points, 6 steps) on 16 vCPUs, summing to 18 min.", "Our DFT code, r²SCAN single point, 10 runs: from 71 s (54 atoms, 36 k-points, cell with vacuum) to 8.7 min (72 atoms, 28 k-points, cell with vacuum) on 16 vCPUs, summing to 40 min.", "Together these used 18 vCPU-hours.", "These runs were for 5 cuts of its faces together."]}}